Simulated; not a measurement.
{"formula": "Ca2ZnRhO5", "space_group": "Cmc2_1", "property": "plasma frequency and Fermi velocity", "method": {"name": "r²SCAN", "program": "The DFT code and BoltzTraP2 26.3.1", "known_error": "In our tests on 28 metals, its plasma frequencies missed the measured ones by 13% in the median and were mostly too high, most of all in the magnets Fe and FeSn, at 1.7 and 2.6 times the measured."}, "notes": ["BoltzTraP2 interpolated the bands from 504 irreducible k-points. The sums over the Fermi surface are at 300 K, without spin–orbit coupling. The plasma frequency is Drude's, unscreened. All electrons are taken to have one mean free path λ, which isn't calculated. Correlations that make electrons heavier are left out.", "These are the figures of the magnetic order that is given, and can change much with that order.", "The remaining notes are on the crystal's structure and ground state.", "Without a U, r²SCAN can turn an insulating oxide or halide with moments into a metal.", "r²SCAN can give a metal moments that are too large, or that the real one lacks, and can choose the wrong order."], "caution": "Some of these results are doubtful; see the notes after them.", "values": {"plasma_frequency_eV": 0.6, "rms_fermi_velocity_1e5_m_per_s": 1.04, "resistivity_times_mean_free_path_1e-16_ohm_m2": 153, "lowest_plasma_frequency_eV": 0.21, "highest_plasma_frequency_eV": 0.85, "resistivity_times_mean_free_path_along_best_axis_1e-16_ohm_m2": 75.1, "resistivity_times_mean_free_path_along_worst_axis_1e-16_ohm_m2": 825, "spin_polarisation_of_current_percent": -100}, "structure": {"cell": {"a": 3.194, "b": 13.784, "c": 9.401}, "sites": [["Ca", "4a", 0, 0.1175, 0], ["Ca", "4a", 0, 0.1236, 0.4198], ["Zn", "4a", 0, 0.4846, 0.2296], ["Rh", "4a", 0, 0.221, 0.7002], ["O", "4a", 0, 0.0785, 0.6716], ["O", "4a", 0, 0.2791, 0.0651], ["O", "4a", 0, 0.2873, 0.3323], ["O", "4a", 0, 0.369, 0.7024], ["O", "4a", 0, 0.4974, 0.4354]], "relaxed_in": "r²SCAN", "starting_structure": "a calculated one from the Alexandria database"}, "ground_state": {"method": "r²SCAN", "program": "dft", "energy_above_hull_meV_per_atom": 47, "magnetic_order": "ferromagnetic", "kind_of_order_is_decided_in_this_method": false}, "notes_on_the_results": {"notes": ["The plasma frequency is 0.85 eV along a, 0.56 along b and 0.21 along c, with a root mean square of 0.60.", "The resistivity times λ is 75.1 × 10⁻¹⁶ Ω m² along a, 195 along b and 825 along c, with a harmonic mean of 153.", "The mean plasma frequency is 0.00 eV for the majority spin and 0.60 eV for the minority spin, which add in squares. In these sums the two spins have 0.00 and 0.15 states per eV and atom. With one relaxation time, the current's spin polarisation is 100%, in favour of the minority spin.", "In this method it has few carriers, whose number rests on a slight overlap of the bands, so these figures are only rough.", "The remaining notes are on the crystal's structure and ground state.", "The magnetic order is undecided, since the lowest states are too close to rank with confidence.", "The ground state leaves out spin–orbit coupling, which is strong on Rh, and can change or remove the moments, and with them the order and any gap."]}, "run_times": {"this_property": ["r²SCAN single point with band energies, 5 runs (18 atoms, 640 k-points, spin-polarised): from 75 s (bands at 88 k-points) to 2.0 min (bands at 320 k-points) on 16 vCPUs (AMD EPYC), summing to 8.8 min.", "BoltzTraP2, band interpolation and Boltzmann transport, 3 runs (18 atoms, 8 bands): from 3 s (88 irreducible k-points) to 4 s (504 irreducible k-points) on 4 vCPUs (AMD EPYC), summing to 11 s.", "Together these used 2.4 vCPU-hours."]}}